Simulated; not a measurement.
{"formula": "RbSrRhO3", "space_group": "C2/m", "property": "altermagnetism and spin splitting", "method": {"name": "r²SCAN", "program": "dft", "known_error": "Its classing of a given order agreed with a second analysis for all 137 antiferromagnets in our tests, so it is as sure as the calculated order and structure."}, "notes": ["These values belong to the calculated collinear order, which may well not be the real one, and another order would have others.", "In the calculated order, spins are opposed in all of the Rh–Rh pairs at 3.46 Å and in none at 3.95 Å. The real crystal's pattern can be another.", "The remaining notes are on the crystal's structure and ground state.", "Without a U, r²SCAN can turn an insulating oxide or halide with moments into a metal.", "r²SCAN can give a metal moments that are too large, or that the real one lacks, and can choose the wrong order."], "caution": "The crystal's structure or ground state is in some doubt; see the notes after the results.", "values": {"is_altermagnet": false, "largest_spin_moment_within_a_sphere_μB": 0.99}, "structure": {"cell": {"a": 13.497, "b": 3.95, "c": 7.929, "beta": 105.65}, "sites": [["Rb", "4i", 0.1433, 0, 0.0648], ["Sr", "4i", 0.1521, 0, 0.5763], ["Rh", "4i", 0.4946, 0, 0.7157], ["O", "4i", 0.0053, 0, 0.2923], ["O", "4i", 0.3451, 0, 0.6352], ["O", "4i", 0.3582, 0, 0.2209]], "relaxed_in": "r²SCAN", "starting_structure": "a calculated one from the Alexandria database"}, "ground_state": {"method": "r²SCAN", "program": "dft", "energy_above_hull_meV_per_atom": 21, "magnetic_order": "antiferromagnetic"}, "notes_on_the_results": {"notes": ["It isn't an altermagnet, since a translation takes one spin's atoms to the other's, which makes the two spins' bands the same at every k-point. None of the orders that were searched is one.", "The remaining notes are on the crystal's structure and ground state.", "The ground state leaves out spin–orbit coupling, which is strong on Rh, and can change or remove the moments, and with them the order and any gap."]}}